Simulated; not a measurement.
{"material": "HfO2 with La on 12.5% of the cation sites, Ce on 6.25% of the cation sites and compensating vacancies on 3.12% of the O sites, stress-free", "series": ["Fluorite oxides with 4 La on cation sites, 2 Ce on cation sites and 2 anion vacancies, in a cell of 32 formula units, stress-free: the host changes", "HfO2 with 4 X on cation sites, 2 Ce on cation sites and 2 anion vacancies, in a cell of 32 formula units, stress-free: the element X changes", "HfO2 with 4 La on cation sites, 2 X on cation sites and 2 anion vacancies, in a cell of 32 formula units, stress-free: the element X changes", "HfO2 with 2n La on cation sites, n Ce on cation sites and n anion vacancies, in a cell of 32 formula units, stress-free: the number n changes"], "method": "Plane-wave PAW DFT in our DFT code, with static nuclei, in a neutral periodic cell of 32 formula units, Hf26La4Ce2O62. Structures were searched with the learned potential PET-MAD, which also proposed the steps, and relaxed on r²SCAN+rVV10's forces at the k-point (¼, ¼, ¼). Values in r²SCAN, PBEsol and LDA are each relaxed again in that functional, on its own lattice, and HSE06's are single points on the r²SCAN+rVV10 structures. Energies, gaps and charges are taken on four k-points that include Γ, after a search for lower electronic states, which also tries spin in the main method, and in the others if the gap is narrow. A gap is between the last filled and the first empty level there, a defect's included. The smooth cutoff is centred at 570 eV, or 510 eV in HSE06. The cell's edges are free and its angles held. The polar phase's long axis is a, its polar and spacer layers alternate along b, and its polar axis is c. Space groups are those of the pure oxides. The starting state was tested for a plateau by relaxing its atoms further, towards 0.001 eV/Å, and then its cell if they moved, and any fall of over 0.5 meV per formula unit was kept. The reversed states and any minimum on a route weren't tested so. The cations are in one fixed quasi-random arrangement. Coordinations are Hoppe's effective ones, with their weighted bond lengths. The dopants' and vacancies' sites aren't searched again in the reversed state, so it can differ in energy. Uniform reversal is a climbing elastic band on which the rows of anions along c are held in step, as is the ions' net shift along a and b. The atoms are otherwise free. A barrier is its top over the starting state. That top wasn't tested for a second unstable direction, so a lower way may lie beside it. The polarisation is half the charge that a reversal moves along c, by Berry phases. Those phases, and the images' and the reversed state's energies, are at (¼, ¼, ¼). The steepest slope is the field along c at which the band's own path would run downhill throughout. Nothing is relaxed in a field, so it only estimates the intrinsic coercive field. Real films switch by nuclei and moving walls, at lower fields. The free path holds no atoms, and its barrier depends on the cell's size. It was searched with PET-MAD, on which its way between the saddles rests. The other methods have only the saddle that is highest in the main one.", "known_errors": ["The checks against measurements give mean differences, for r²SCAN+rVV10 unless another method is named. Our marks were set beforehand. A value's is in brackets, and changes between compositions or stresses have to be within 50% of their size, with 80% going the right way.", "The polarisation by the tetragonal route, against spontaneous ones inferred from Y-doped HfO2 films: 12% off on 3 values (mark 20%). This met our marks.", "That polarisation, against √3 times the remanent one of (111) HfO2 films with Ce, Y or Zr: 2.1 times as large on 5 values (mark 20%); the changes are 46% off; 2 of 2 go the right way. This missed our marks. A remanent value counts only the part of a film that is polar and switches.", "The steepest slope of a uniform reversal's energy against its polarisation, on the route where it's least, against the coercive fields along c of (111) HfO2 films with Ce, Y or Zr: 7.7 times as large on 5 values (mark 50%). This missed our marks. Films switch by nuclei and moving walls.", "Barriers have no measured values. Other dopants weren't checked, nor the effects of vacancies or strain.", "VASP's r²SCAN+rVV10 differs by 4% on 22 barriers (of 74 meV per formula unit on average).", "In undoped crystals, on 24 barriers (of 106 meV per formula unit on average), the differences from the RPA are 5% for r²SCAN+rVV10, 7% for r²SCAN, 5% for PBEsol, 9% for LDA and 12% for HSE06.", "The free path is searched twice, the second time harder, and the lower sound one is kept. ", "Our DFT code warns that the Berry phases' mesh is coarse, but 2×2×4 k-points changed 15 polarisations by 0.3% at most.", "Another quasi-random arrangement of the dopants changed 48 uniform barriers by 11% on average, and 37 meV per formula unit at most."], "doubts": ["Some of these results are doubtful; see the notes after them."], "starting_state": {"r²SCAN+rVV10": {"a_b_c_A": [5.266, 5.15, 5.154], "volume_per_cation_site_A3": 34.95, "by_element": {"La": {"coordination": 7.1, "bond_A": 2.421, "bader_charge_e": 2.15}, "Hf": {"coordination": 6.5, "bond_A": 2.13, "bader_charge_e": 2.72}, "Ce": {"coordination": 7.4, "bond_A": 2.321, "bader_charge_e": 2.4}, "O": {"coordination": 3.3, "bond_A": 2.155, "bader_charge_e": -1.36}}, "mean_anion_shifts_from_fluorite_A": {"tetragonal_along_a": 0.273, "polar_along_c": 0.185, "antipolar_along_c": 0.2}}, "gap_eV": {"r²SCAN+rVV10": 1.93, "HSE06": 3.4}}, "uniform_reversal": {"by the tetragonal structure": {"motion": "The threefold oxygens go back through their fluorite sites, and the same layers end polar.", "no_band_to_a_reversed_state": "In r²SCAN+rVV10 the reversed state relaxed to a structure nearer to the tetragonal phase. It ended 0.35 Å rms from the pure tetragonal phase, with 2 atoms over 0.7 Å from its sites, and 25% of the way to the antipolar phase.", "r²SCAN+rVV10": {"tetragonal_minimum": "a distorted one, in which only 46% of the Hf and Zr that could have eight bonds keep them", "anions'_mean_travel_against_the_cations_A": 0.144, "effective_charge_of_an_anion_over_that_travel_e": -2.01, "images": {"charge_switched_uC_per_cm2": [0.0, 3.8, 7.5, 11.1, 14.3, 20.8, 25.7], "energy_meV_per_formula_unit": [0.0, 4.2, 12.4, 18.6, 20.3, 17.1, 14.1], "largest_force_left_eV_per_A": 0.05}}, "top": {"r²SCAN+rVV10": {"a_b_c_A": [5.239, 5.164, 5.154], "volume_per_cation_site_A3": 34.86, "by_element": {"La": {"coordination": 7.4, "bond_A": 2.426, "bader_charge_e": 2.15}, "Hf": {"coordination": 6.4, "bond_A": 2.13, "bader_charge_e": 2.72}, "Ce": {"coordination": 7.7, "bond_A": 2.33, "bader_charge_e": 2.41}, "O": {"coordination": 3.2, "bond_A": 2.157, "bader_charge_e": -1.36}}, "mean_anion_shifts_from_fluorite_A": {"tetragonal_along_a": 0.23, "polar_along_c": 0.098, "antipolar_along_c": 0.092}}, "gap_eV": {"r²SCAN+rVV10": 1.89, "HSE06": 3.34}}}, "with the layers changing roles": {"motion": "The spacer layers turn polar as the polar ones turn into spacers. Halfway is the Pbcn structure, or the tetragonal one where the antipolar shift vanishes.", "barrier_meV_per_formula_unit": {"r²SCAN+rVV10": 36.6, "r²SCAN": 31.7, "HSE06": 29.9}, "polarisation_uC_per_cm2": {"r²SCAN+rVV10": 30.4, "r²SCAN": 29.5}, "steepest_slope_as_a_field_there_and_back_MV_per_cm": {"r²SCAN+rVV10": [9.3, 7.2], "r²SCAN": [8.3, 6.2]}, "reversed_state's_energy_meV_per_formula_unit": {"r²SCAN+rVV10": 10.9, "r²SCAN": 9.8}, "antipolar_shift_near_halfway_A": {"r²SCAN+rVV10": 0.14, "r²SCAN": 0.16}, "r²SCAN+rVV10": {"anions'_mean_travel_against_the_cations_A": 0.345, "effective_charge_of_an_anion_over_that_travel_e": -1.98, "images": {"charge_switched_uC_per_cm2": [0.0, 0.5, 0.8, 2.8, 6.0, 10.3, 15.7, 22.3, 29.5, 38.2, 46.6, 54.4, 60.8], "energy_meV_per_formula_unit": [0.0, 0.2, 0.2, 1.8, 7.2, 15.7, 26.0, 34.3, 36.6, 34.9, 28.6, 17.2, 10.9], "largest_force_left_eV_per_A": 0.07}}, "top": {"r²SCAN+rVV10": {"a_b_c_A": [5.303, 5.159, 5.15], "volume_per_cation_site_A3": 35.22, "by_element": {"La": {"coordination": 7.3, "bond_A": 2.426, "bader_charge_e": 2.14}, "Hf": {"coordination": 6.1, "bond_A": 2.117, "bader_charge_e": 2.72}, "Ce": {"coordination": 7.3, "bond_A": 2.316, "bader_charge_e": 2.41}, "O": {"coordination": 3.1, "bond_A": 2.145, "bader_charge_e": -1.36}}, "mean_anion_shifts_from_fluorite_A": {"tetragonal_along_a": 0.273, "polar_along_c": 0.018, "antipolar_along_c": 0.139}}, "gap_eV": {"r²SCAN+rVV10": 2.1, "HSE06": 3.57}}}, "across the cation planes": {"motion": "The threefold oxygens go on through a plane of cations, by the Pbcm structure. That moves charge the opposite way to the other two routes.", "no_band_to_a_reversed_state": "In r²SCAN+rVV10 the reversed state relaxed to a structure nearer to the tetragonal phase. It ended 0.44 Å rms from the pure tetragonal phase, with 7 atoms over 0.7 Å from its sites, and 31% of the way to the antipolar phase."}}, "lowest_free_path_found": {"search": "PET-MAD relaxed 6 paths, towards 1 reversed state. The one that was kept, by its r²SCAN+rVV10 top, began as the route with the layers changing roles, taken as a moving front. It has 1 high summit in PET-MAD, of which r²SCAN+rVV10 refined 1.", "barrier_meV_per_formula_unit": {"r²SCAN+rVV10": 20.8, "r²SCAN": 19.9, "PBEsol": 17.6, "HSE06": 17.2}, "r²SCAN+rVV10": {"barrier_eV_per_cell": 0.67, "barrier_over_the_lowest_uniform_one": 0.57, "rows_of_oxygen_at_the_top": {"under a fifth of the way": 3, "on their way": 6, "over four fifths of the way": 7}}, "top": {"r²SCAN+rVV10": {"a_b_c_A": [5.253, 5.163, 5.158], "volume_per_cation_site_A3": 34.97, "by_element": {"La": {"coordination": 7.5, "bond_A": 2.43, "bader_charge_e": 2.15}, "Hf": {"coordination": 6.3, "bond_A": 2.127, "bader_charge_e": 2.72}, "Ce": {"coordination": 7.3, "bond_A": 2.315, "bader_charge_e": 2.42}, "O": {"coordination": 3.2, "bond_A": 2.155, "bader_charge_e": -1.36}}, "mean_anion_shifts_from_fluorite_A": {"tetragonal_along_a": 0.244, "polar_along_c": -0.05, "antipolar_along_c": 0.11}}, "gap_eV": {"r²SCAN+rVV10": 2.05, "HSE06": 3.52}}}, "changes": {"from": "HfO2, stress-free", "the barrier to uniform reversal with the layers changing roles, in meV per formula unit": "Not compared, as the two cases' bands pass by different structures halfway.", "the barrier on the lowest free path found, in meV per formula unit": {"methods_agree_on_the_sign": "yes among these, but there is no value in LDA", "note": "The two paths lead to different reversed states, by different routes, which the methods can rank differently."}}, "r²SCAN+rVV10_structure_at_the_top_with_the_layers_changing_roles": {"cell_A": [[10.605, 0.0, 0.0], [0.0, 10.317, 0.0], [0.0, 0.0, 10.299]], "fractional_positions": {"La": "0.9935 0.0226 0.0204; 0.5011 0.4999 0.5148; 0.5038 0.7449 0.7784; 0.7451 0.5027 0.2514", "Hf": "0.0237 0.9952 0.5177; 0.0022 0.2555 0.2767; 0.9864 0.2611 0.7630; 0.0083 0.5171 0.9967; 0.0068 0.5037 0.5131; 0.9913 0.7474 0.2606; 0.9882 0.7603 0.7683; 0.2339 0.0073 0.2564; 0.2396 0.9914 0.7693; 0.2612 0.2451 0.9872; 0.2603 0.2378 0.5048; 0.2388 0.5081 0.7497; 0.2568 0.7558 0.0183; 0.2656 0.7588 0.5217; 0.5115 0.0068 0.0095; 0.5156 0.9907 0.5187; 0.4894 0.2483 0.7473; 0.4820 0.5030 0.0099; 0.4874 0.7475 0.2604; 0.7297 0.0013 0.2724; 0.7476 0.9952 0.7595; 0.7425 0.2437 0.9978; 0.7669 0.2478 0.5078; 0.7562 0.5140 0.7468; 0.7618 0.7566 0.0175; 0.7740 0.7538 0.5102", "Ce": "0.2361 0.5025 0.2607; 0.4912 0.2416 0.2550", "O": "0.1487 0.1589 0.1378; 0.0988 0.1201 0.3802; 0.1733 0.1064 0.6204; 0.1116 0.1436 0.8647; 0.0467 0.4092 0.1572; 0.1345 0.3666 0.4045; 0.0921 0.3856 0.6583; 0.1467 0.3901 0.9100; 0.1287 0.6442 0.1166; 0.0941 0.6247 0.3736; 0.1472 0.6168 0.6107; 0.0967 0.6247 0.8594; 0.0859 0.8962 0.1763; 0.1746 0.8926 0.4139; 0.1046 0.8704 0.6536; 0.1439 0.8735 0.9005; 0.3835 0.1110 0.1150; 0.3459 0.1166 0.3733; 0.4223 0.1429 0.6020; 0.3557 0.1231 0.8610; 0.3494 0.3710 0.1202; 0.3767 0.3647 0.3782; 0.3376 0.3641 0.6439; 0.4062 0.3643 0.8848; 0.3878 0.6214 0.1409; 0.3454 0.6333 0.3878; 0.3724 0.6252 0.6510; 0.3401 0.6135 0.9040; 0.3261 0.8548 0.1723; 0.4254 0.8550 0.4165; 0.3540 0.8899 0.6488; 0.3885 0.8808 0.9219; 0.6515 0.1189 0.1233; 0.5941 0.1057 0.3756; 0.6716 0.1250 0.6267; 0.6010 0.1469 0.8829; 0.6189 0.3743 0.0830; 0.6421 0.3503 0.3896; 0.6169 0.3744 0.6787; 0.6227 0.6521 0.1045; 0.6080 0.6366 0.3676; 0.6635 0.6371 0.6288; 0.6063 0.5534 0.8699; 0.5735 0.8993 0.1664; 0.6711 0.8838 0.4124; 0.6114 0.8942 0.6566; 0.6508 0.8906 0.9108; 0.8792 0.2095 0.1261; 0.8488 0.1261 0.3707; 0.9253 0.1397 0.6208; 0.8459 0.1366 0.8659; 0.8950 0.3742 0.3897; 0.8538 0.3792 0.6342; 0.8727 0.3854 0.9000; 0.8904 0.6341 0.1189; 0.8613 0.6330 0.3857; 0.9043 0.6290 0.6352; 0.8472 0.6380 0.8770; 0.8337 0.8746 0.1599; 0.9237 0.8660 0.4088; 0.8582 0.8800 0.6479; 0.8864 0.8747 0.8923"}}, "notes_on_the_results": {"doubts": ["The cell that is listed as the polar phase is strongly distorted, and lies 35% of the way to the tetragonal phase. The other energies count from it.", "In PBEsol, the reversed state of the route with the layers changing roles distorted past our own limits for counting it as that phase, or changed its variant. It ended 0.35 Å rms from the pure polar phase, with 4 atoms over 0.7 Å from its sites, and 47% of the way to the tetragonal phase.", "In LDA, the reversed state of the route with the layers changing roles distorted past our own limits for counting it as that phase, or changed its variant. It ended 0.36 Å rms from the pure polar phase, with 4 atoms over 0.7 Å from its sites, and 48% of the way to the tetragonal phase.", "In LDA no saddle was found near the free path's top, so it has no value there."]}, "run_times": ["tighter r²SCAN+rVV10 relaxations of the phases in our DFT code, 12 runs (94 atoms): 93 to 348 s each on 8 vCPUs (AMD EPYC, Intel Xeon).", "one route's r²SCAN+rVV10 relaxations and elastic bands in our DFT code, with starts and steps from PET-MAD, 3 runs (94 atoms): 1,605 to 2,620 s each on 8 vCPUs (AMD EPYC).", "a search for paths with PET-MAD, and its r²SCAN+rVV10 saddles in our DFT code, 2 runs (94 atoms): 507 to 822 s each on 16 vCPUs (Intel Xeon).", "r²SCAN+rVV10 single points in our DFT code, with a search for lower electronic states and Bader charges (94 atoms): 1,579 s on 8 vCPUs (AMD EPYC).", "the phases, bands and saddle relaxed again in r²SCAN, in our DFT code, with steps from PET-MAD (94 atoms): 922 s on 8 vCPUs (Intel Xeon).", "tighter r²SCAN relaxations of the phases in our DFT code (94 atoms): 372 s on 8 vCPUs (Intel Xeon).", "r²SCAN single points in our DFT code, with a search for lower electronic states (94 atoms): 579 s on 8 vCPUs (AMD EPYC).", "the phases, bands and saddle relaxed again in PBEsol, in our DFT code, with steps from PET-MAD (94 atoms): 399 s on 8 vCPUs (AMD EPYC).", "tighter PBEsol relaxations of the phases in our DFT code (94 atoms): 201 s on 8 vCPUs (Intel Xeon).", "PBEsol single points in our DFT code, with a search for lower electronic states (94 atoms): 345 s on 8 vCPUs (Intel Xeon).", "the phases, bands and saddle relaxed again in LDA, in our DFT code, with steps from PET-MAD (94 atoms): 910 s on 8 vCPUs (Intel Xeon).", "tighter LDA relaxations of the phases in our DFT code (94 atoms): 1,237 s on 8 vCPUs (Intel Xeon).", "LDA single points in our DFT code, with a search for lower electronic states (94 atoms): 320 s on 8 vCPUs (AMD EPYC).", "HSE06 single points in our DFT code, with a search for lower electronic states (94 atoms): 6,243 s on 16 vCPUs (Intel Xeon).", "r²SCAN+rVV10 single points in our DFT code, with a search for lower electronic states and Berry phases (94 atoms): 1,310 s on 8 vCPUs (AMD EPYC).", "r²SCAN single points in our DFT code, with a search for lower electronic states and Berry phases (94 atoms): 1,417 s on 8 vCPUs (AMD EPYC 9755).", "r²SCAN+rVV10 single points in our DFT code, with a search for lower electronic states, 2 runs (94 atoms): 370 to 501 s each on 8 vCPUs (Intel Xeon)."]}